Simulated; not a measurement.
{"formula": "Bi(TeO3)I", "space_group": "P2_1/c", "property": "relaxed structure and formation energy", "method": {"name": "r²SCAN+rVV10", "program": "dft", "known_error": "On layered crystals in our tests, it missed measured formation enthalpies by 0.08 eV per atom and volumes by 1.9% on average. Its competing phases and elements may have used any of our builds. Put on one zero, their energies agreed within 0.13 meV per atom in nine of ten, but about one magnetic run in fifty ended in another state."}, "notes": ["A learned potential took the relaxation's first steps, and DFT finished it. No distortion of lower symmetry was looked for, except any that an order of spins or orbitals brings, so the crystal may be unstable against one.", "The values with spin–orbit coupling rest on a further run, with no atom moved. All the others leave it out. In our tests on four compounds of Pb, formation energies lay 0.12 eV per atom below measured enthalpies on average without the coupling, and 0.03 below with it.", "The hull is built from a list of measured and predicted phases of these elements, in the same method. Most of those were relaxed by a learned potential and then loosely by DFT, which in a few left the potential's cell as it was.", "Without spin–orbit coupling, which lowers free atoms of Tl, Pb, Bi and Po, the cohesive energy is too high.", "A label such as O1 counts that element's sites, in the structure's order.", "Without spin–orbit coupling, a wide gap in r²SCAN+rVV10 of an oxide of Bi is typically within about 10% of the measured edge of absorption.", "With spin–orbit coupling a gap in r²SCAN+rVV10 is usually too narrow, so it needn't be nearer the real one than the gap without."], "caution": "Some of these results are doubtful; see the notes after them.", "structure": {"cell": {"a": 9.074, "b": 7.078, "c": 8.014, "beta": 104.23}, "sites": [["Bi", "4e", 0.0951, 0.1265, 0.328], ["Te", "4e", 0.2371, 0.6784, 0.507], ["I", "4e", 0.3705, 0.1636, 0.6474], ["O", "4e", 0.0696, 0.6473, 0.9721], ["O", "4e", 0.1084, 0.0029, 0.8748], ["O", "4e", 0.2093, 0.6202, 0.7273]], "relaxed_in": "r²SCAN+rVV10", "before_relaxation": {"source": "a calculated one from the Materials Project", "space_group": "P2_1/c", "cell": {"a": 9.589, "b": 7.174, "c": 8.14, "beta": 105.98}, "sites": [["Bi", "4e", 0.0953, 0.1251, 0.3345], ["Te", "4e", 0.2278, 0.6759, 0.5141], ["I", "4e", 0.3603, 0.1617, 0.6518], ["O", "4e", 0.0657, 0.6501, 0.9736], ["O", "4e", 0.1056, 0.0066, 0.8774], ["O", "4e", 0.2096, 0.617, 0.7365]]}}, "values": {"formation_energy_eV_per_atom": -1.114, "energy_above_hull_meV_per_atom": 0, "cohesive_energy_eV_per_atom": 3.62, "band_gap_eV": 2.71, "gap_is_direct": false, "least_direct_gap_eV": 2.78, "density_g_per_cm3": 6.81, "volume_Å3_per_atom": 20.79, "magnetic_order": "none", "formation_energy_with_spin_orbit_eV_per_atom": -1.024, "band_gap_with_spin_orbit_eV": 2.3, "least_direct_gap_with_spin_orbit_eV": 2.36, "dimensions_of_bonding": 2, "is_polar": false, "nearest_neighbours_Å": {"Te–O": 1.88, "Bi–O": 2.28, "Bi–I": 3.12}, "neighbours": {"Bi": "7 O (5 at 2.28 to 2.65 and 2 at 2.97 to 3.23 Å) and 2 I at 3.12 and 3.51 Å [1 more O at 3.77 Å]", "Te": "3 O (1 at 1.88, 1 at 1.89 and 1 at 1.92 Å) [TeO₃ trigonal pyramid]", "I": "2 Bi at 3.12 and 3.51 Å (82° apart)", "O1": "1 Te at 1.92 Å and 3 Bi (1 at 2.30, 1 at 2.45 and 1 at 2.97 Å)", "O2": "1 Te at 1.88 Å and 2 Bi at 2.33 and 2.65 Å", "O3": "1 Te at 1.89 Å and 1 Bi at 2.28 Å (Te–O–Bi 132°)"}, "shortest_distances_of_other_pairs_Å": {"Bi–Te": 3.53}, "lowest_mixture_of_other_formulas": [{"formula": "TeO2", "space_group": "P4_32_12", "share_of_atoms": 0.5, "formation_energy_eV_per_atom": -1.121, "structure_is_from": "the Materials Project"}, {"formula": "BiOI", "space_group": "P4/nmm", "share_of_atoms": 0.5, "formation_energy_eV_per_atom": -1.098, "structure_is_from": "the Materials Project"}], "energy_above_that_mixture_meV_per_atom": -5}, "measured": ["Measured on BiTeIO3 (P4/nmm): volume 19.68 Å³/atom (293 K, diffraction)."], "notes_on_the_results": {"notes": ["Through its 2 I and 7 O, Bi shares faces with 2 Bi, edges with 3 Bi and 2 Te, and corners with 3 Te. Through its 3 O, Te shares edges with 2 Bi, and corners with 3 Bi.", "The strongest bonds, judged by their lengths, form layers, and the shortest contact between those is I–O at 3.71 Å.", "The formation energy is relative to rhombohedral Bi, trigonal Te, solid I₂ and O₂ molecules.", "Learned potentials relaxed some other structures of this formula and put them higher, and DFT didn't calculate them, so one may still be lower.", "No moments survive from a start with parallel spins.", "The band gap is indirect, from a point near k = (0.36, 0.02, 0.15) to a point near k = (0.49, 0.4, 0). The least direct gap lies at a point near k = (0.43, 0.39, 0.02). Here k is in the reciprocal axes of the conventional cell.", "Its band edges weren't searched for again with spin–orbit coupling, so its gap with that may be too wide."]}, "run_times": {"relaxation_and_ground_state": ["r²SCAN+rVV10 single point (24 atoms, 24 k-points, spin-polarised): 11 s on 16 vCPUs (AMD EPYC).", "r²SCAN+rVV10 single point (24 atoms, 18 k-points): 15 s on 4 vCPUs (AMD EPYC).", "r²SCAN+rVV10 relaxation, 2 runs (24 atoms): 18 s (24 k-points, 10 steps) and 19 s (90 k-points, 2 steps) on 16 vCPUs (AMD EPYC).", "r²SCAN+rVV10 single point with band energies, 3 runs (24 atoms, 24 k-points): from 12 s (bands at 31 k-points) to 25 s (bands at 77 k-points) on 16 vCPUs (AMD EPYC), summing to 57 s.", "r²SCAN+rVV10+SOC single point with band energies (24 atoms, 18 k-points, bands at 17 k-points): 28 s on 16 vCPUs (AMD EPYC).", "Together these used 36 vCPU-minutes."]}}